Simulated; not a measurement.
{"formula": "LuScO3", "space_group": "Pnma", "property": "Seebeck coefficient against doping and temperature", "of": {"carriers": "holes"}, "method": {"name": "Boltzmann equation at a constant relaxation time, on HSE06's bands with spin–orbit coupling, as our own script fitted them to its levels and r²SCAN's", "program": "The DFT code and BoltzTraP2 26.3.1", "known_error": "In our only tests with gaps over 1 eV in r²SCAN, on three oxides and TiCoSb, whose gaps reach 2.2 eV, it fell short of all 14 measured coefficients, typically by a third."}, "notes": ["BoltzTraP2 interpolated the bands from 163 k-points that symmetry leaves distinct, and misses further points near the edges by about 3 meV.", "Each mass is that of one parabolic band with as many holes and the same conductivity or Seebeck coefficient.", "The values without an axis are for grains of all orientations side by side.", "While one sign of carrier conducts, the coefficient depends on how the relaxation time changes with energy, and not on its length. The second set of values has scattering in proportion to the density of states, which in doped crystals missed measurements by more, nearly always falling short, and sometimes had the wrong sign.", "Doping only moves the Fermi level in the static crystal's bands, which is crude at 10²¹ per cm³. Phonon drag and polarons are left out, and whether the crystal can be so doped or so heated isn't calculated.", "The remaining notes are on the crystal's structure and ground state.", "The gap in r²SCAN is typically 20 to 30% too narrow, by our tests."], "caution": "Some of these results are doubtful; see the notes after them.", "structure": {"cell": {"a": 5.647, "b": 7.896, "c": 5.338}, "sites": [["Lu", "4c", 0.0639, 0.25, 0.4772], ["Sc", "4a", 0, 0, 0], ["O", "4c", 0.4362, 0.25, 0.6392], ["O", "8d", 0.1922, 0.5729, 0.6887]], "relaxed_in": "r²SCAN", "starting_structure": "a calculated one from the Materials Project"}, "values": {"net_doping_per_cm3": [1e+18, 1e+19, 1e+20, 1e+21], "seebeck_coefficient_microvolt_per_K": {"300 K": [578, 382, 206, 88], "600 K": [718, 520, 327, 160], "900 K": [790, 592, 395, 210]}, "seebeck_coefficient_with_scattering_by_density_of_states_microvolt_per_K": {"300 K": [469, 274, 99, 13], "600 K": [603, 406, 213, 58], "900 K": [684, 486, 290, 110]}, "seebeck_coefficient_by_axis_microvolt_per_K": {"a": {"300 K": [622, 429, 270, 145], "600 K": [799, 601, 406, 223], "900 K": [853, 655, 457, 263]}, "b": {"300 K": [571, 375, 196, 69], "600 K": [695, 497, 303, 132], "900 K": [761, 563, 366, 180]}, "c": {"300 K": [601, 406, 238, 133], "600 K": [773, 576, 382, 208], "900 K": [837, 639, 441, 250]}}, "conductivity_over_relaxation_time_1e18_per_ohm_m_s": {"300 K": [0.024, 0.24, 2.1, 13], "600 K": [0.014, 0.14, 1.3, 10], "900 K": [0.009, 0.09, 0.89, 7.7]}, "conductivity_over_relaxation_time_by_axis_1e18_per_ohm_m_s": {"a": {"300 K": [0.0053, 0.052, 0.48, 5.6], "600 K": [0.0054, 0.054, 0.54, 5.5], "900 K": [0.005, 0.05, 0.5, 4.9]}, "b": {"300 K": [0.061, 0.6, 5.2, 28], "600 K": [0.031, 0.3, 2.9, 21], "900 K": [0.018, 0.18, 1.7, 14]}, "c": {"300 K": [0.0063, 0.062, 0.56, 5.1], "600 K": [0.0051, 0.051, 0.5, 4.8], "900 K": [0.0043, 0.043, 0.43, 4.1]}}, "fermi_level_below_the_valence_band_top_eV": {"300 K": [-0.11, -0.05, 0.02, 0.12], "600 K": [-0.3, -0.18, -0.06, 0.08], "900 K": [-0.53, -0.35, -0.17, 0.02]}, "conductivity_mass_in_electron_masses": {"300 K": [1.2, 1.2, 1.3, 2.2], "600 K": [2.1, 2.1, 2.2, 2.7], "900 K": [3.1, 3.1, 3.2, 3.6]}, "seebeck_mass_in_electron_masses": {"300 K": [1.9, 1.9, 2.2, 3.1], "600 K": [2.8, 2.9, 2.9, 3.4], "900 K": [3.3, 3.3, 3.3, 3.5]}, "highest_power_factor_over_relaxation_time_1e10_W_per_m_K2_s": {"300 K": 10, "600 K": 26, "900 K": 34}, "doping_at_that_power_factor_per_cm3": {"300 K": 4e+20, "600 K": 1e+21, "900 K": 1e+21}, "seebeck_coefficient_at_that_power_factor_microvolt_per_K": {"300 K": 124, "600 K": 160, "900 K": 210}, "gap_of_these_bands_eV": 6.4}, "ground_state": {"method": "r²SCAN", "program": "dft", "energy_above_hull_meV_per_atom": 43, "magnetic_order": "none"}, "notes_on_the_results": {"notes": ["The bands are r²SCAN's, corrected by a fit to HSE06's own levels at 50 k-points. Near the edges the fit misses a point that is left out of it by about 14 meV, on average.", "The bands have a gap of 6.40 eV, against a gap of 5.15 eV in r²SCAN with spin–orbit coupling.", "Within 0.3 eV of their top, the valence bands have maxima at Γ (one valley), at Γ (one valley, 0.11 eV lower), at Γ (one valley, 0.17 eV lower) and at the zone-boundary point k = (0.5, 0, 0.5) (one valley, 0.20 eV lower). Here k is in the reciprocal axes of the conventional cell. Near the valence band's top the fit misses one of HSE06's own levels by 27 meV, so a valley there may be only the fit's, and the holes' masses and coefficients may be well off. Valleys with a barrier of under 15 meV between them count as one.", "The highest power factor is sought among the dopings of 10¹⁷ to 10²¹ per cm³ that give the coefficient the carriers' own sign, and leave the Fermi level within 0.5 eV of the gap. At 600 and 900 K it is still rising at one of those limits."]}, "run_times": {"this_property": ["r²SCAN+SOC single point with band energies, 6 runs (20 atoms, 36 k-points): from 13 s (bands at 8 k-points) to 42 s (bands at 64 k-points) on 16 vCPUs (AMD EPYC), summing to 2.8 min.", "Gaussian-process model of a hybrid's correction to the bands, 4 runs: 2 to 3 s each on 4 vCPUs (AMD EPYC), summing to 9 s.", "HSE06+SOC single point with band energies, 7 runs (20 atoms, 3×3×3 k-mesh, bands at 6 k-points, light settings): 79 s to 1.8 min each on 32 vCPUs (AMD EPYC), summing to 10 min.", "BoltzTraP2, band interpolation and Boltzmann transport (20 atoms, 24 bands, 163 irreducible k-points): 7 s on 4 vCPUs (AMD EPYC).", "BoltzTraP2, band interpolation and search for valleys (20 atoms, 24 bands, 163 irreducible k-points): 2 s on 4 vCPUs (AMD EPYC).", "Together these used 6.3 vCPU-hours."]}}